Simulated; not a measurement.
{"formula": "MnFeF4", "space_group": "Pnc2", "property": "electronic permittivity and Born charges", "method": {"name": "HSE06 perturbation theory, with the ions held, on the structure from r²SCAN+U (U = 1.7 eV on Mn and 2.5 eV on Fe), in its magnetic order", "program": "dft", "known_error": "In our tests of HSE06 on 15 magnetic insulators, beside four in which it gave no value or didn't finish, the electronic permittivity was typically 6% from the measured one, and no crystal's mean error was much over 10%, except in two compounds of Eu, whose values were 20 and 51% too high."}, "notes": ["The indices and the reflectance, at normal incidence, hold well below the gap and above the vibrations, and the polarisability is by Clausius and Mossotti's relation. A single permittivity is a mean over directions, and the single index and the reflectance follow from the mean electronic permittivity. The principal indices are listed lowest first, and the birefringence is their spread.", "Tensors have x along a and y in the plane of a and b, and a Born tensor is that of the atom at its site's listed position, with a row for each direction of the field. An element's sites are numbered in the structure's order.", "The remaining notes are on the crystal's structure and ground state.", "In our tests on five chlorides and bromides, the gap in r²SCAN with a U was up to 1.5 eV too narrow. We have tested no fluoride, whose gap may be several eV too narrow.", "r²SCAN+U can choose the wrong magnetic order, or give one to a crystal that really has none."], "caution": "Some of these results are doubtful; see the notes after them.", "values": {"electronic_permittivity": 2.36, "refractive_index": 1.54, "principal_refractive_indices": [1.531, 1.533, 1.546], "birefringence": 0.015, "reflectance_below_the_gap": 0.045, "electronic_polarisability_Å3_per_formula_unit": 5.64, "electronic_permittivity_tensor": [[2.39, 0, 0], [0, 2.35, 0], [0, 0, 2.34]], "born_charges_e": [{"site": "Mn", "mean": 2.38, "tensor": [[2.43, 0.11, 0], [0.02, 2.38, 0], [0, 0, 2.32]]}, {"site": "Fe", "mean": 2.4, "tensor": [[2.5, 0.25, 0], [0.28, 2.35, 0], [0, 0, 2.34]]}, {"site": "F1", "mean": -1.18, "tensor": [[-1.26, 0.22, -0.04], [0.23, -1.18, -0.33], [-0.04, -0.34, -1.1]]}, {"site": "F2", "mean": -1.2, "tensor": [[-1.2, -0.47, 0.25], [-0.38, -1.18, 0.36], [-0.01, 0.39, -1.22]]}]}, "structure": {"cell": {"a": 5.415, "b": 4.881, "c": 5.722}, "sites": [["Mn", "2a", 0, 0, 0], ["Fe", "2b", 0.5, 0, 0.3231], ["F", "4c", 0.1707, 0.222, 0.2804], ["F", "4c", 0.3352, 0.7326, 0.5532]], "relaxed_in": "r²SCAN+U (U = 1.7 eV on Mn and 2.5 eV on Fe)", "starting_structure": "a calculated one from the Alexandria database"}, "ground_state": {"method": "r²SCAN+U", "program": "dft", "energy_above_hull_meV_per_atom": 16, "magnetic_order": "antiferromagnetic"}, "notes_on_the_results": {"notes": ["The structure's stability wasn't tested in HSE06. In r²SCAN+U a vibration at Γ is imaginary, at 621i cm⁻¹.", "The remaining notes are on the crystal's structure and ground state.", "Another structure of this formula, one built by analogy with a form of MgMnF₄, in space group P2_1/c, lies 15 meV per atom below the crystal."]}, "run_times": {"this_property": ["HSE06 single point (12 atoms, 36 k-points, spin-polarised): 2.5 min on 16 vCPUs (Intel Xeon).", "HSE06 DFPT permittivity and Born charges with their ground state, stopped by an error (12 atoms, 36 k-points, spin-polarised): 10 min on 16 vCPUs (Intel Xeon).", "HSE06 DFPT permittivity and Born charges with their ground state (12 atoms, 36 k-points, spin-polarised): 16 min on 16 vCPUs (Intel Xeon).", "Together these used 7.7 vCPU-hours."]}}